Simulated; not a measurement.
{"formula": "Hf4Fe2AsP", "space_group": "Pm", "property": "magnetic ground state among collinear orders", "method": {"name": "r²SCAN", "program": "dft", "known_error": "On metals of V to Ni other than oxides and halides in our tests, it told rightly whether a magnet has a net moment or is an antiferromagnet in 82 of 96, made strong magnets' net moments 14% too large on average, and gave moments to 13 of 22 that have no magnetic order. Its competing phases and elements may have used any of our builds. Put on one zero, their energies agreed within 0.13 meV per atom in nine of ten, but about one magnetic run in fifty ended in another state."}, "notes": ["The moments are spins alone, and a site's is that within a sphere whose radius is about 0.4 of its atom's shortest bond.", "A label such as Hf1 counts that element's sites, in the structure's order.", "The values with spin–orbit coupling rest on a further run, with no atom moved and the spins started along c. All the others leave it out.", "The polarisation is averaged over about 0.1 eV.", "Moments that are too large can reverse the polarisation's sign, as they do in iron.", "r²SCAN puts the magnetic metals Cr, Fe and Co too low in energy beside many of their compounds, so one that has been made can seem unstable, most of all where that element is among its competing phases.", "In our tests r²SCAN made most magnetic metals' net moments too large, a few by over half. A weak moment can be several times too large, and even a large one may not be real."], "caution": "Some of these results are doubtful; see the notes after them.", "values": {"magnetic_order": "ferrimagnetic", "kind_of_order_is_decided_in_this_method": false, "net_moment_μB_per_formula_unit": 0.03, "magnetisation_T": 0.002, "site_moments_μB": {"Hf1": -0.04, "Hf2": -0.09, "Hf3": 0.09, "Fe1": -1.87, "Fe2": 1.99}, "spin_polarisation_at_fermi_level_percent": 3, "with_spin_orbit": {"sizes_of_spin_moments_μB": {"Fe": {"from": 1.86, "to": 1.99}}}, "without_it_on_the_same_k_points": {"sizes_of_spin_moments_μB": {"Fe": {"from": 1.86, "to": 2.0}}}, "list_of_orders": [{"order": "the ground state's order (spins opposed in none of the Fe1–Fe1 pairs at 3.56 Å, all of the Fe1–Fe2 pairs at 4.27 Å, all at 4.48 Å and all at 4.61 Å)", "energy_meV_per_magnetic_atom": -46}, {"order": "spins opposed in none of the Fe1–Fe1 pairs at 3.56 Å, all of the Fe1–Fe2 pairs at 4.27 Å, none at 4.48 Å and all at 4.61 Å", "energy_meV_per_magnetic_atom": -43}, {"order": "spins opposed in none of the Fe1–Fe1 pairs at 3.56 Å, all of the Fe1–Fe2 pairs at 4.27 Å, all at 4.48 Å and none at 4.61 Å", "energy_meV_per_magnetic_atom": -26}, {"order": "parallel spins", "energy_meV_per_magnetic_atom": 0}, {"order": "spins opposed in all of the Fe1–Fe1 pairs at 3.56 Å, half of the Fe1–Fe2 pairs at 4.27 Å, half at 4.48 Å and half at 4.61 Å", "energy_meV_per_magnetic_atom": 90}]}, "structure": {"cell": {"a": 5.3, "b": 3.545, "c": 7.637, "beta": 108.63}, "sites": [["Hf", "1a", 0, 0, 0], ["Hf", "1a", 0.4858, 0, 0.4987], ["Hf", "1b", 0.0759, 0.5, 0.6552], ["Hf", "1b", 0.5478, 0.5, 0.13], ["Fe", "1a", 0.4104, 0, 0.8529], ["Fe", "1b", 0.1595, 0.5, 0.2826], ["As", "1a", 0.9054, 0, 0.36], ["P", "1b", 0.6486, 0.5, 0.7826]], "relaxed_in": "r²SCAN", "starting_structure": "a calculated one from the Open Quantum Materials Database"}, "ground_state": {"method": "r²SCAN", "program": "dft", "energy_above_hull_meV_per_atom": 123}, "notes_on_the_results": {"notes": ["Another order lies about as low in the rougher runs, and the net moment is small, so the kind of order isn't decided.", "By their coarse meshes of k-points, the list's energies can be several meV off.", "Spins are parallel out to 3.54 Å, and opposed in all of the Fe1–Fe2 pairs at 4.30 Å and in all at 4.49 Å.", "This is the lowest state found from 16 collinear starts. The list's distances and energies, per Fe, are from rougher runs with fewer k-points, on the structure relaxed from parallel spins. With the two compared states relaxed and with the full k-points, this state lies 50 meV per Fe below parallel spins. The list leaves out further states, from −24 up."]}}